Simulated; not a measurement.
{"formula": "ScPdCu", "space_group": "I4mm", "property": "orbital make-up of the electronic states", "method": {"name": "r²SCAN, with Löwdin's projections of the states", "program": "our DFT code", "known_error": "In our tests on 61 crystals, our DFT code and VASP agreed within 0.05 eV on a centre and 1 point on a share nine times in ten, but another choice of orbitals often changes a share by 10 to 60% of itself, and typically moves a centre by 0.1 eV, or by 0.3 for an early metal's d and 0.7 for a metal's p."}, "notes": ["Our DFT code projects the states on free atoms' orbitals, made orthogonal by Löwdin's method, and our own script averages over energy, so counts and shares are approximate.", "A shell's centre is the mean energy of the middle 80% of its filled states, over all its element's atoms, and its marks are the means around their 10% and 90% points. Its count includes its share of the bonds, so a formally empty shell has one too.", "Energies are from the Fermi level, and states are counted down to −12 eV, or −17 for Sc 3d. A shell may have gaps between its marks, so its centre is a mean and needn't be a level. Weight in a distant band can pull a mark far out, and the centre too.", "Densities of states are of both spins, and are converged to about 5%, except beside narrow peaks and in dips. Those at the Fermi level are averaged over about 0.1 eV, so beside a steep edge they take in its tail.", "The rest of the states lies in shells that aren't named, such as most elements' outer s, or in no orbital, as between the atoms. Most metals' empty p shells aren't projected on, so their neighbours' counts and shares take in part of that weight.", "The d shell of Sc is wide enough to take in part of the neighbours' states, so its weight in the filled states and at the Fermi level can be too high."], "structure": {"cell": {"a": 3.35, "c": 8.466}, "sites": [["Sc", "2a", 0, 0, 0], ["Pd", "2a", 0, 0, 0.3324], ["Cu", "2a", 0, 0, 0.6708]], "relaxed_in": "r²SCAN", "starting_structure": "a calculated one from the Alexandria database"}, "values": {"filled_shells": {"Sc 3d": {"electrons_per_atom": 1.8, "centre_eV": -2.14, "lower_mark_eV": -4.4, "upper_mark_eV": -0.2}, "Pd 4d": {"electrons_per_atom": 9.4, "centre_eV": -3.21, "lower_mark_eV": -4.4, "upper_mark_eV": -1.8}, "Cu 3d": {"electrons_per_atom": 9.7, "centre_eV": -2.81, "lower_mark_eV": -3.9, "upper_mark_eV": -1.9}}, "states_at_the_fermi_level_per_eV_per_atom": 0.59, "mean_states_per_eV_per_atom_in_ranges_from_the_fermi_level": {"−1.5 to 0 eV": 0.51, "−0.3 to 0 eV": 0.59, "0 to 0.3 eV": 0.54, "0 to 1.5 eV": 0.4}, "shares_at_the_fermi_level_percent": {"Sc 3d": 53, "Pd 4d": 9, "Cu 3d": 3, "the rest": 36}, "states_at_the_fermi_level_per_eV_per_atom_of_its_element": {"Sc 3d": 0.92, "Pd 4d": 0.15, "Cu 3d": 0.051}}, "ground_state": {"method": "r²SCAN", "program": "our DFT code", "energy_above_hull_meV_per_atom": 62, "magnetic_order": "none"}, "notes_on_the_results": {"notes": ["Within 1.5 eV of the Fermi level the density of states, per eV and atom and averaged over about 0.1 eV, is highest (0.74) at −0.65 eV. It stays above half of that from −0.83 to +0.38 eV. Within 1.5 eV of the Fermi level it is lowest (0.26) at −0.95 eV."]}, "run_times": {"this_property": ["Our DFT code, r²SCAN single point with density of states (3 atoms, 11×11×11 k-mesh, 21×21×21 k-mesh for the density of states): 52 s on 4 vCPUs (Intel Xeon)."]}}